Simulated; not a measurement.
{"formula": "Ba2GdFeO6", "space_group": "Fm-3m", "property": "refractive index and optical absorption", "method": {"name": "r²SCAN+U by independent particles, moved to HSE06's gap, without excitons, local fields, phonons or spin–orbit coupling", "program": "dft", "known_error": "We have no test on magnets, and in our tests on 54 other crystals with direct gaps over 1.2 eV, it missed the refractive index measured below the gap by 3% on average."}, "notes": ["The onsets share the error of HSE06's gap. In our tests on 44 magnetic insulators of 3d metals, HSE06 missed the measured gap, mostly an edge of absorption, by 0.7 eV on average, and was usually too wide.", "The remaining notes are on the crystal's structure and ground state.", "In our tests on oxides, the gap in r²SCAN with a U missed measured ones by 0.5 eV on average, and was about as often too wide as too narrow.", "r²SCAN+U can choose the wrong magnetic order, or give one to a crystal that really has none."], "caution": "Some of these results are doubtful; see the notes after them.", "structure": {"cell": {"a": 8.251}, "sites": [["Ba", "8c", 0.25, 0.25, 0.25], ["Gd", "4a", 0, 0, 0], ["Fe", "4b", 0.5, 0.5, 0.5], ["O", "24e", 0.272, 0, 0]], "relaxed_in": "r²SCAN+U (U = 2.5 eV on Fe)", "starting_structure": "a calculated one from the Alexandria database"}, "values": {"refractive_index_at_long_wavelengths": 2.58, "electronic_permittivity": 6.66, "refractive_index_at_589_nm": 3.39, "abbe_number": null, "onset_of_direct_absorption_at_1_per_μm_eV": 1.99, "onset_above_band_gap_eV": 0.12, "onset_of_direct_absorption_at_10_per_μm_eV": 2.09, "direct_absorption_at_589_nm_per_μm": 11, "efficiency_of_an_ideal_solar_cell_0.5_μm_thick_by_direct_absorption_percent": 22.0}, "ground_state": {"method": "r²SCAN+U", "program": "dft", "energy_above_hull_meV_per_atom": 14, "magnetic_order": "antiferromagnetic"}, "notes_on_the_results": {"notes": ["Every transition is moved up by 1.02 eV, which makes the least direct gap 1.87 eV, as in HSE06. That is also its band gap.", "The transition across r²SCAN+U's least direct gap is forbidden or nearly so: its Kane energy 2|p|²/m is under 0.01 eV. The first transition at that point whose mean Kane energy is 1 eV or more lies 0.14 eV higher.", "Some polarisation reaches 1 per μm at 1.98 eV, and at 2.26 eV all of them do, a spread of 0.28 eV.", "Up to 9 eV, the mean ε₂, smoothed by 0.1 eV, has peaks of 7.6 at 2.6 eV, 6.1 at 4.2 eV and 4.4 at 8.1 eV.", "Light of 589 nm lies above the direct gap, so the index there is the real part of a complex one, which we haven't tested and which can change fast with the wavelength. The mean index doesn't rise from 656 nm to 486, where it is 3.10 and 3.03, so it has no Abbe number.", "Sunlight (AM1.5G) offers 17.7 mA/cm² above the band gap of 1.87 eV, of which a film 500 nm thick on a mirror, with no reflection at its front, absorbs 15.2. With only the radiative loss of a perfect absorber with that gap, a film's efficiency would be 22.0%. That is as uncertain as the absorption near the edge.", "The shift exceeds the gap that it corrects, so the strength of the absorption near the edge is uncertain. Where that absorption is strong, the index is uncertain too, even at long wavelengths. In a magnet one shift for all transitions is crude, and those within an ion's own shell, which colour many such crystals, are missing. Its magnetic order, with its orbitals, has less symmetry than the given structure, and so adds to any difference between polarisations. Domains, or warmth, would average that part out. r²SCAN+U misplaces the f levels of Gd, so the transitions from or to them are unreliable.", "The order of its spins splits polarisations that the given structure makes alike, so the spread of the onsets is unsure, and the birefringence may owe something to that order."]}, "run_times": {"this_property": ["HSE06 single point with band energies (20 atoms, 32 k-points, bands at 4 k-points, spin-polarised): 68 s on 16 vCPUs (Intel Xeon).", "r²SCAN+U single point with independent-particle optics (20 atoms, 216 k-points, 205 bands, k·p interpolation between the k-points, spin-polarised): 2.4 min on 16 vCPUs (Intel Xeon).", "r²SCAN+U single point with independent-particle optics (20 atoms, 216 k-points, 1 k-point for the optics, 80 empty bands, spin-polarised): 91 s on 16 vCPUs (Intel Xeon).", "Together these used 80 vCPU-minutes."]}}